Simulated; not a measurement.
{"material": "amorphous SiO₂/largely crystalline HfO₂ with an oxide layer of Bi", "family": "dipole layers between amorphous silica and largely crystalline hafnia", "design": {"dopant": "Bi", "codopant": null, "share": 50}, "added_cations_1e14_per_cm2": {"Bi": 7.26}, "method": "Learned potentials made this structure. NEP89 quenched the two films, and PET-MAD relaxed them, and then, with every mass set to 25 u, melted the middle of the stack at 5000 K, held it at 3200 K for 4.5 ps, cooled it to 1400 K in 9 ps and then to 100 K, and relaxed it. r²SCAN at 500 eV (PAW, Γ point, dipole correction) then relaxed it for up to 12 steps, towards 0.12 eV/Å. Atoms tagged 0 stayed where the potentials put them, and those tagged 2 moved as one body. The undoped stacks' and crystalline oxides' values were calculated beforehand in the DFT code, with the same PAW files. A threshold shift is the vacuum step of a blank, which is the same stack with a layer of HfO₂, less this stack's.", "check_against_measurements": "This method missed its check: for six elements, differences between mean shifts were 0.32 V off, where 0.25 was allowed and predicting no change gives 0.44. That supports a large change's direction, and not its size. The other quantities are unchecked. No measured shift was compared for Bi.", "limits": "There is no silicon channel, gate metal or fixed charge, and the layer was put at the interface by hand. The potentials have no explicit long-range electrostatics. PET-MAD's energies favour large dipoles more than r²SCAN's do, so it probably exaggerates differences between layers. The slab's free faces can set its gap. The melt's height is fixed by an assumed volume for each oxide, which the added thickness mostly repeats.", "note": "This is one small glass. Its step scatters from glass to glass by 0.6 to 1.2 V, depending on the layer, so only the mean of many is a prediction. A state's shares are as the DFT code divides it among the atoms, and another division would give other shares.", "zero_of_the_shifts": "The blank only adds HfO₂ to HfO₂, which should shift nothing, yet its vacuum step lies 0.26 ± 0.05 V from that of the stack with no layer, for an unknown cause. So the zero of these shifts is unsure by about that much, and those from the blank were mostly more negative than the measured ones.", "threshold_shift_of_all_cells_V": {"mean": -0.673, "standard_error": 0.064, "cells": 128, "mean_from_the_stack_with_no_layer": -0.408}, "r2SCAN": {"vacuum_step_hafnia_less_silica_eV": -0.828, "slab_gap_eV": 3.231, "highest_filled_state_shares": {"O": 0.96, "Si": 0.0, "Hf": 0.04, "Bi": 0.0}, "lowest_empty_state_shares": {"O": 0.45, "Si": 0.01, "Hf": 0.06, "Bi": 0.49}, "threshold_shift_V": -0.731, "largest_force_left_eV_per_angstrom": 0.101, "dopants": {"Bi": {"effective_coordination_number": 3.94, "oxygen_bond_angstrom": 2.233, "share_of_its_oxygens_on_Si": 0.48, "share_of_its_oxygens_on_Hf": 0.59}}, "Si_O_Si_bridges": 40, "oxygens_on_one_Si": 16, "O_O_bonds": 0}, "structure_from_the_learned_potentials": {"cell_angstrom": [10.5, 10.5, 30.0], "elements": "O O Si O O O O Si Si O O Si O O O Si O O Si Si Si O O Si O O O Si O O Si Si O O O O O Si Si O O O Si Si O O Si O O Si O O O O O O O O O Si O Si Si O O O O Si Si O O Si O Hf O Hf O Hf Hf O O Hf Hf O O O O Hf O O O O O O O Hf O Hf O Hf O Hf O O Hf O O Hf O O O Hf O Hf O O O O O Hf O O O Hf O O O O Hf Hf O Hf Hf Hf O O O Hf O O O O O Hf Bi O O Bi Bi O Bi O O O O O O Bi O Bi Bi O O Bi", "tags": "01110100010100111001001000001100110001001010111011101010000110101111011111221112112122221122211211111212211122222222111112111212122112122221122211111111111111111111", "positions_angstrom": [[2.293, 9.936, 7.443], [7.677, 1.09, 10.438], [5.727, 5.672, 12.657], [2.813, 5.448, 10.966], [10.026, 10.475, 7.648], [7.29, 6.167, 12.929], [7.614, 9.796, 6.339], [3.198, 8.731, 6.848], [0.568, 2.601, 8.916], [4.135, 1.499, 12.851], [9.346, 1.275, 5.551], [3.791, 1.288, 11.277], [1.461, 1.271, 8.924], [9.196, 4.045, 5.682], [5.418, 4.298, 13.429], [6.857, 5.511, 9.878], [8.761, 6.147, 16.244], [6.15, 9.936, 8.495], [1.002, 10.329, 8.342], [7.764, 7.342, 11.853], [3.392, 6.002, 7.725], [3.493, 7.612, 8.001], [3.614, 7.36, 16.287], [0.441, 7.893, 6.048], [5.853, 1.203, 6.533], [0.282, 7.858, 7.69], [1.754, 5.787, 7.791], [6.083, 5.442, 6.99], [7.953, 6.615, 10.408], [5.079, 0.447, 10.739], [0.398, 6.431, 8.5], [9.341, 2.633, 6.472], [7.547, 4.003, 9.906], [3.622, 2.784, 10.621], [2.081, 8.043, 5.776], [0.166, 2.857, 7.374], [4.703, 9.292, 6.367], [3.001, 4.162, 9.97], [6.062, 10.117, 6.878], [10.09, 9.16, 5.467], [4.712, 6.792, 13.288], [6.029, 2.026, 8.994], [5.185, 7.555, 16.778], [9.2, 10.286, 6.243], [0.867, 9.439, 9.685], [1.5, 3.763, 9.52], [1.426, 9.584, 11.193], [9.614, 5.577, 7.904], [0.288, 10.055, 12.22], [3.465, 1.674, 14.356], [9.775, 2.546, 9.892], [6.267, 6.156, 8.433], [9.116, 7.97, 12.48], [4.55, 5.86, 6.523], [2.567, 0.253, 11.225], [10.116, 6.56, 5.536], [7.469, 5.895, 6.217], [5.995, 3.833, 6.994], [8.076, 2.392, 7.451], [6.293, 0.606, 9.682], [7.541, 3.312, 15.367], [9.087, 5.544, 6.328], [8.314, 2.667, 10.601], [3.85, 4.76, 8.694], [2.066, 8.097, 11.533], [1.149, 5.997, 12.807], [5.667, 5.495, 11.015], [1.631, 6.524, 11.346], [6.465, 2.39, 7.476], [8.424, 2.889, 12.199], [0.538, 6.495, 10.102], [5.385, 8.728, 19.727], [6.258, 4.241, 20.878], [8.258, 0.241, 20.305], [4.696, 0.512, 22.524], [8.188, 1.774, 24.103], [0.798, 5.428, 18.108], [1.249, 5.441, 20.164], [1.146, 1.958, 20.764], [6.434, 2.925, 24.531], [5.416, 8.625, 18.049], [8.625, 4.211, 16.7], [9.934, 4.36, 23.0], [7.104, 1.921, 20.09], [4.695, 5.762, 22.518], [9.94, 0.484, 24.477], [1.184, 0.517, 22.519], [4.69, 7.022, 24.1], [9.78, 9.545, 20.963], [6.077, 8.188, 15.55], [9.943, 8.175, 24.53], [8.191, 8.49, 22.716], [4.692, 8.489, 22.711], [4.866, 1.339, 18.6], [9.514, 8.611, 15.013], [4.688, 1.774, 24.103], [1.993, 1.545, 17.277], [1.904, 7.084, 17.595], [7.316, 10.276, 13.745], [4.641, 5.59, 20.294], [5.672, 7.242, 20.228], [1.185, 1.775, 24.101], [0.958, 7.404, 19.858], [1.184, 3.241, 22.71], [1.187, 7.025, 24.096], [3.939, 9.393, 20.068], [2.177, 9.222, 17.864], [1.237, 3.519, 17.405], [6.444, 0.484, 24.474], [4.687, 3.236, 22.708], [2.937, 5.732, 24.462], [9.94, 9.612, 23.003], [8.183, 5.768, 22.519], [2.936, 4.355, 22.997], [8.185, 3.24, 22.712], [1.179, 5.765, 22.516], [3.211, 1.638, 20.57], [2.942, 4.662, 21.016], [1.28, 6.719, 15.522], [0.252, 9.141, 19.252], [5.689, 6.077, 17.183], [2.938, 8.172, 24.528], [10.086, 0.946, 14.513], [5.104, 2.418, 20.265], [9.957, 4.552, 20.802], [6.438, 5.732, 24.476], [6.526, 9.647, 20.523], [6.438, 8.174, 24.533], [9.206, 9.862, 13.465], [6.443, 9.607, 23.005], [8.196, 0.517, 22.521], [3.197, 0.333, 18.887], [8.452, 3.486, 19.838], [6.436, 4.359, 23.002], [2.93, 4.483, 16.612], [9.935, 2.926, 24.53], [2.938, 0.483, 24.47], [8.189, 7.022, 24.104], [2.936, 2.924, 24.528], [10.489, 3.768, 15.677], [9.638, 1.849, 20.503], [1.19, 8.492, 22.706], [9.934, 5.733, 24.472], [2.941, 9.608, 23.003], [0.119, 2.804, 13.73], [4.738, 2.198, 15.193], [1.264, 0.336, 19.65], [6.524, 2.468, 13.731], [2.987, 5.716, 14.668], [2.206, 2.694, 14.262], [9.972, 6.514, 14.292], [1.482, 3.359, 19.411], [6.582, 8.432, 11.831], [3.145, 6.333, 19.059], [2.968, 0.183, 14.825], [9.682, 3.203, 18.124], [4.549, 3.921, 19.067], [8.43, 8.174, 16.882], [8.964, 10.0, 18.592], [5.492, 9.018, 13.566], [5.134, 3.96, 17.033], [7.392, 4.204, 18.272], [10.456, 8.07, 17.519], [1.294, 10.43, 16.059]]}, "structure_after_r2SCAN": {"cell_angstrom": [10.5, 10.5, 30.0], "elements": "O O Si O O O O Si Si O O Si O O O Si O O Si Si Si O O Si O O O Si O O Si Si O O O O O Si Si O O O Si Si O O Si O O Si O O O O O O O O O Si O Si Si O O O O Si Si O O Si O Hf O Hf O Hf Hf O O Hf Hf O O O O Hf O O O O O O O Hf O Hf O Hf O Hf O O Hf O O Hf O O O Hf O Hf O O O O O Hf O O O Hf O O O O Hf Hf O Hf Hf Hf O O O Hf O O O O O Hf Bi O O Bi Bi O Bi O O O O O O Bi O Bi Bi O O Bi", "tags": "01110100010100111001001000001100110001001010111011101010000110101111011111221112112122221122211211111212211122222222111112111212122112122221122211111111111111111111", "positions_angstrom": [[2.293, 9.936, 7.443], [7.706, 1.086, 10.408], [5.718, 5.797, 12.613], [2.822, 5.464, 10.935], [10.026, 10.475, 7.648], [7.26, 6.359, 12.861], [7.614, 9.796, 6.339], [3.198, 8.731, 6.848], [0.568, 2.601, 8.916], [4.081, 1.552, 12.785], [9.346, 1.275, 5.551], [3.787, 1.288, 11.222], [1.461, 1.271, 8.924], [9.196, 4.045, 5.682], [5.397, 4.484, 13.484], [6.882, 5.514, 9.857], [8.692, 6.261, 16.013], [6.15, 9.936, 8.495], [1.002, 10.329, 8.342], [7.738, 7.474, 11.72], [3.392, 6.002, 7.725], [3.493, 7.612, 8.001], [3.569, 7.497, 16.043], [0.441, 7.893, 6.048], [5.853, 1.203, 6.533], [0.282, 7.858, 7.69], [1.754, 5.787, 7.791], [6.083, 5.442, 6.99], [7.974, 6.627, 10.35], [5.11, 0.47, 10.744], [0.398, 6.431, 8.5], [9.341, 2.633, 6.472], [7.565, 4.007, 9.841], [3.615, 2.779, 10.565], [2.081, 8.043, 5.776], [0.166, 2.857, 7.374], [4.703, 9.292, 6.367], [2.992, 4.166, 9.953], [6.062, 10.117, 6.878], [10.09, 9.16, 5.467], [4.67, 6.946, 13.096], [6.029, 2.026, 8.994], [5.135, 7.729, 16.505], [9.2, 10.286, 6.243], [0.856, 9.429, 9.676], [1.486, 3.773, 9.519], [1.428, 9.587, 11.179], [9.614, 5.577, 7.904], [0.342, 10.146, 12.21], [3.438, 1.682, 14.302], [9.782, 2.537, 9.884], [6.267, 6.156, 8.433], [9.077, 8.158, 12.299], [4.55, 5.86, 6.523], [2.622, 0.196, 11.143], [10.116, 6.56, 5.536], [7.469, 5.895, 6.217], [5.995, 3.833, 6.994], [8.076, 2.392, 7.451], [6.314, 0.603, 9.678], [7.479, 3.328, 15.23], [9.087, 5.544, 6.328], [8.312, 2.679, 10.555], [3.85, 4.76, 8.694], [2.022, 8.085, 11.547], [1.09, 5.917, 12.72], [5.702, 5.471, 10.994], [1.614, 6.513, 11.314], [6.465, 2.39, 7.476], [8.421, 2.927, 12.143], [0.517, 6.49, 10.091], [5.321, 8.855, 19.449], [6.248, 4.345, 20.573], [8.215, 0.355, 20.002], [4.669, 0.61, 22.212], [8.161, 1.872, 23.791], [0.747, 5.534, 17.817], [1.234, 5.537, 19.871], [1.092, 2.083, 20.458], [6.407, 3.023, 24.22], [5.339, 8.8, 17.774], [8.59, 4.315, 16.462], [9.907, 4.458, 22.689], [7.054, 2.021, 19.779], [4.668, 5.86, 22.206], [9.914, 0.581, 24.165], [1.158, 0.615, 22.208], [4.663, 7.119, 23.788], [9.726, 9.64, 20.657], [6.018, 8.389, 15.291], [9.917, 8.273, 24.218], [8.164, 8.588, 22.405], [4.666, 8.587, 22.4], [4.823, 1.42, 18.323], [9.36, 8.794, 14.856], [4.662, 1.872, 23.791], [1.921, 1.636, 17.017], [1.854, 7.197, 17.346], [7.224, 10.463, 13.506], [4.617, 5.695, 19.997], [5.627, 7.36, 19.915], [1.159, 1.872, 23.79], [0.939, 7.504, 19.567], [1.158, 3.339, 22.398], [1.16, 7.123, 23.785], [3.867, 9.494, 19.803], [2.089, 9.328, 17.6], [1.195, 3.624, 17.11], [6.418, 0.582, 24.163], [4.661, 3.334, 22.396], [2.91, 5.83, 24.15], [9.914, 9.71, 22.692], [8.157, 5.865, 22.208], [2.91, 4.453, 22.686], [8.158, 3.338, 22.4], [1.153, 5.863, 22.205], [3.162, 1.749, 20.266], [2.929, 4.735, 20.705], [1.247, 6.932, 15.279], [0.214, 9.239, 18.979], [5.684, 6.27, 16.914], [2.911, 8.27, 24.216], [9.983, 1.116, 14.351], [5.053, 2.521, 19.952], [9.946, 4.628, 20.505], [6.412, 5.83, 24.164], [6.472, 9.763, 20.231], [6.411, 8.272, 24.222], [9.118, 10.025, 13.307], [6.417, 9.705, 22.694], [8.169, 0.614, 22.209], [3.14, 0.445, 18.602], [8.38, 3.608, 19.588], [6.41, 4.457, 22.69], [2.881, 4.627, 16.35], [9.909, 3.024, 24.218], [2.911, 0.581, 24.158], [8.163, 7.12, 23.792], [2.91, 3.022, 24.216], [10.435, 3.989, 15.343], [9.585, 1.954, 20.195], [1.163, 8.59, 22.394], [9.908, 5.831, 24.16], [2.914, 9.706, 22.691], [0.149, 2.9, 13.484], [4.736, 2.188, 15.109], [1.214, 0.444, 19.376], [6.44, 2.546, 13.606], [2.942, 5.864, 14.441], [2.164, 2.677, 14.244], [9.907, 6.661, 14.172], [1.466, 3.468, 19.093], [6.547, 8.545, 11.604], [3.105, 6.43, 18.789], [2.97, 0.17, 14.719], [9.655, 3.306, 17.834], [4.543, 4.038, 18.748], [8.33, 8.296, 16.726], [8.918, 10.114, 18.282], [5.416, 9.172, 13.322], [5.122, 4.157, 16.725], [7.359, 4.363, 18.022], [10.369, 8.142, 17.28], [1.196, 10.516, 15.819]]}, "run_times": ["melt and quench of 2 cells with the learned potential PET-MAD, 64 runs (164 atoms): 2,056 to 6,137 s each on 4 vCPUs (AMD EPYC, Intel Xeon).", "r²SCAN relaxation, 128 runs (164 atoms): 102 to 1,683 s each on 16 vCPUs (AMD EPYC, Intel Xeon).", "HSE06 single point, 4 runs (164 atoms): 392 to 1,036 s each on 16 vCPUs (AMD EPYC, Intel Xeon)."]}